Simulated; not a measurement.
{"formula": "Na3Ba2SrAs2P", "space_group": "Amm2", "property": "band gap", "method": {"name": "HSE06, without phonons or spin–orbit coupling, but for the values that name the coupling", "program": "dft", "known_error": "In our tests on 150 semiconductors to which it gave 1 to 4 eV, HSE06 missed the measured gap by 0.3 eV on average, and was up to about 1 eV too narrow in ionic ones."}, "values": {"band_gap_eV": 1.62, "gap_type": "direct", "valence_top_at": "Γ", "conduction_bottom_at": "Γ", "least_direct_gap_eV": 1.62, "band_gap_with_spin_orbit_eV": 1.6}, "structure": {"cell": {"a": 4.671, "b": 13.651, "c": 7.976}, "sites": [["Na", "2a", 0, 0, 0], ["Na", "4d", 0, 0.1179, 0.3615], ["Ba", "4e", 0.5, 0.2055, 0.0332], ["Sr", "2b", 0.5, 0, 0.6463], ["As", "4d", 0, 0.1613, 0.7368], ["P", "2b", 0.5, 0, 0.2482]], "relaxed_in": "r²SCAN+rVV10", "starting_structure": "a calculated one from the Open Quantum Materials Database"}, "ground_state": {"method": "r²SCAN+rVV10", "program": "dft", "energy_above_hull_meV_per_atom": 9, "band_gap_eV": 1.37, "magnetic_order": "none"}, "notes_on_the_results": {"notes": ["The gap with spin–orbit coupling is HSE06's, less the 0.02 eV that the coupling takes from the gap in r²SCAN on this structure."]}, "run_times": {"this_property": ["HSE06 single point with band energies (9 atoms, 60 k-points, bands at 5 k-points): 11 s on 16 vCPUs (AMD EPYC).", "r²SCAN single point, 2 runs (9 atoms): 12 s (45 k-points) and 32 s (144 k-points) on 4 vCPUs.", "r²SCAN single point with band energies, 2 runs (9 atoms, 45 k-points): 13 s (bands at 4 k-points) and 42 s (bands at 63 k-points) on 4 vCPUs (Intel Xeon).", "r²SCAN+SOC single point with band energies (9 atoms, 45 k-points, with a search for the band edges over many further k-points): 17 s on 16 vCPUs (AMD EPYC).", "Together these used 14 vCPU-minutes.", "Of these, the runs added for a study of the band edges with spin–orbit coupling (methods run: r²SCAN, r²SCAN+SOC) used 11 vCPU-minutes.", "A calculation may also rest on runs that weren't added for it."]}}